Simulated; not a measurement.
{"formula": "Zn3ScAlO6", "space_group": "R3m", "property": "refractive index and optical absorption", "method": {"name": "r²SCAN by independent particles, moved to HSE06's gap, without excitons, local fields, phonons or spin–orbit coupling", "program": "dft", "known_error": "In our tests on 54 crystals with direct gaps over 1.2 eV, it missed the refractive index measured below the gap by 3% on average, while Abbe numbers were about a quarter too high, and absorption near the edge was often only half the measured."}, "notes": ["The onsets share the error of HSE06's gap. In our tests on 31 oxides and halides of Zn, Cd, Ga, In, Ge, Sn or Sb, HSE06's gap was nearly always narrower than the measured one, by 0.55 eV on average.", "The remaining notes are on the crystal's structure and ground state.", "The gap in r²SCAN is typically 20 to 30% too narrow, by our tests."], "structure": {"cell": {"a": 3.216, "c": 41.128}, "sites": [["Zn", "3a", 0, 0, 0], ["Zn", "3a", 0, 0, 0.1242], ["Zn", "3a", 0, 0, 0.5213], ["Sc", "3a", 0, 0, 0.2607], ["Al", "3a", 0, 0, 0.3954], ["O", "3a", 0, 0, 0.0621], ["O", "3a", 0, 0, 0.172], ["O", "3a", 0, 0, 0.3495], ["O", "3a", 0, 0, 0.4413], ["O", "3a", 0, 0, 0.5689], ["O", "3a", 0, 0, 0.9525]], "relaxed_in": "r²SCAN", "starting_structure": "a calculated one, made by putting other elements into a structure from the Materials Project or the Crystallography Open Database and relaxing it with the learned potential PET-OMat"}, "values": {"refractive_index_at_long_wavelengths": 1.87, "electronic_permittivity": 3.49, "refractive_index_at_589_nm": 1.9, "refractive_index_at_589_nm_by_polarisation": {"across c": 1.91, "along c": 1.89}, "birefringence_at_long_wavelengths": 0.024, "birefringence_at_589_nm": 0.026, "abbe_number": 34, "onset_of_direct_absorption_at_1_per_μm_eV": 3.92, "onset_above_band_gap_eV": 0.02, "onset_of_direct_absorption_at_10_per_μm_eV": 5.44, "direct_absorption_at_589_nm_per_μm": 0, "efficiency_of_an_ideal_solar_cell_0.5_μm_thick_by_direct_absorption_percent": 0.1}, "ground_state": {"method": "r²SCAN", "program": "dft", "energy_above_hull_meV_per_atom": 38, "magnetic_order": "none"}, "notes_on_the_results": {"notes": ["Every transition is moved up by 1.30 eV, which makes the least direct gap 3.90 eV, as in HSE06. That is also its band gap.", "The transition across r²SCAN's least direct gap, at Γ, is allowed: its Kane energy 2|p|²/m is 2.65 eV, as a mean over polarisations (4.0 across c and 0.00 along c). That is summed over the 2 transitions within about 0.03 eV of the lowest.", "Some polarisation reaches 1 per μm at 3.91 eV, and at 4.28 eV all of them do, a spread of 0.37 eV. By axis, it is first reached at 3.91 eV across c and 4.28 eV along c.", "Up to 11 eV, the mean ε₂, smoothed, has peaks of 2.9 at 7.5 eV and 4.2 at 10.2 eV."]}, "run_times": {"this_property": ["HSE06 single point with band energies (11 atoms, 100 k-points, bands at 1 k-point): 22 s on 16 vCPUs (AMD EPYC).", "r²SCAN single point with independent-particle optics, 2 runs (11 atoms, 169 k-points): 18 s (1 k-point for the optics, 22 empty bands) and 1.8 min (35 empty bands) on 4 vCPUs (AMD EPYC).", "Together these used 14 vCPU-minutes."]}}